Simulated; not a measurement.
{"formula": "In4Se3", "space_group": "Pnnm", "property": "relaxed structure and ground state", "method": {"name": "r²SCAN", "program": "VASP 6.6.1", "in_general": "The crystal is relaxed with density functional theory in VASP, a plane-wave PAW code, using r²SCAN, a meta-GGA functional, with spin. DFT starts from a learned potential's guess (PET-MAD or PET-OMat) where that lies near the starting structure, and from the starting structure too where the guess goes far. A few collinear magnetic orders are tried wherever a moment survives, and the relaxation keeps the starting symmetry unless such an order lowers it. All this is at 0 K, for perfectly ordered crystals, without zero-point energy, spin–orbit coupling, a Hubbard U or long-range dispersion forces. VASP gives the energies, forces and stresses, and our own optimiser moves the atoms and the cell, with the stress corrected for the finite cutoff."}, "values": {"volume_Å3_per_atom": 28.57, "density_g_per_cm3": 5.78, "formation_energy_eV_per_atom": -0.566, "cohesive_energy_eV_per_atom": 3.02, "band_gap_eV": 0.49, "least_direct_gap_eV": 0.49, "magnetic_order": "none"}, "structure": {"cell": {"a": 12.478, "b": 15.613, "c": 4.106}, "sites": [["In", "4g", 0.0272, 0.1888, 0], ["In", "4g", 0.1083, 0.4263, 0], ["In", "4g", 0.1441, 0.0369, 0], ["In", "4g", 0.1602, 0.7113, 0], ["Se", "4g", 0.3438, 0.4302, 0], ["Se", "4g", 0.3477, 0.0992, 0], ["Se", "4g", 0.3596, 0.7715, 0]], "relaxed_in": "r²SCAN", "starting_structure": "a calculated one from the Materials Project", "before_relaxation": {"space_group": "Pnnm", "cell": {"a": 12.485, "b": 15.579, "c": 4.115}, "sites": [["In", "4g", 0.0263, 0.188, 0], ["In", "4g", 0.1069, 0.4247, 0], ["In", "4g", 0.1439, 0.0361, 0], ["In", "4g", 0.1603, 0.7108, 0], ["Se", "4g", 0.343, 0.4293, 0], ["Se", "4g", 0.3472, 0.0988, 0], ["Se", "4g", 0.3599, 0.7705, 0]]}}, "notes_on_the_results": {"notes": ["Relaxed In₄Se₃: space group Pnnm, 28 atoms in the primitive cell, 28.57 Å³ per atom, 5.78 g/cm³", "Neighbours: In1 has 2 In at 2.78 and 2.81 Å and 2 Se at 2.81 Å [2 more Se at 3.59 Å]. In2 has 5 Se (1 at 2.94, 2 at 3.20 and 2 at 3.44 Å) and 1 In at 3.55 Å [2 more Se at 3.87 Å]. In3 and In4 have 3 Se at 2.65 to 2.72 Å and 1 In at 2.78 to 2.81 Å [InSe₃, with angles of 99, 100, 102 and 105°]. Se1 has 3 In (2 at 2.65 and 1 at 2.94 Å). Se2 has 5 In (2 at 2.70, 1 at 2.72 and 2 at 3.44 Å). Se3 has 5 In (1 at 2.66, 2 at 2.81 and 2 at 3.20 Å).", "Formation energy: −0.566 eV per atom, from tetragonal In (space group I4/mmm) and trigonal Se (space group P3_121).", "Magnetism: no moments survive from a start with parallel spins.", "Band gap (r²SCAN): 0.49 eV, direct, at Γ."]}, "run_times": {"this_calculation": ["VASP, r²SCAN single point (28 atoms, 8 k-points, spin-polarised, light settings): 46 min on 4 vCPUs (AMD EPYC).", "The learned potential PET-OMat, finite-difference Hessian to precondition DFT's relaxation, 2 runs (28 atoms): 11 to 14 s each on 4 vCPUs (AMD EPYC).", "VASP, r²SCAN relaxation, 2 runs (28 atoms): 38 min (24 k-points, 4 steps) and 72 min (12 k-points, 9 steps) on 16 vCPUs (AMD EPYC).", "VASP, r²SCAN single point with band energies (28 atoms, 24 k-points, bands at 74 k-points): 55 min on 16 vCPUs (Intel Xeon).", "Together these used 47 vCPU-hours."]}}